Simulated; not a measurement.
{"material": "amorphous Si₀.₉Ba₀.₁O₁.₉ on InAlAs₂", "family": "amorphous insulators on silicon, germanium and other cubic channels", "design": {"channel": "InAlAs2", "host": "Si", "guest": "Ba", "share": 0.1, "nitrogen": 0}, "what": "one cell of amorphous Si₀.₉Ba₀.₁O₁.₉", "formula": "Ba4O74Si35", "method": "Quenched from the melt with the learned potential PET-MAD, which also gave the vibrations, and relaxed with its cell in r²SCAN (our DFT code). The gap with vibrations is from one snapshot, so its difference from the gap at rest is noisy. A gap is at Γ. It passes over one filled level for every 20 anions, and up to as many empty ones that are spread over fewer than ten atoms. The optical permittivity is from r²SCAN in VASP.", "check_against_measurements": {"summary": "This method failed its check, against internal photoemission from one group on 12 channels and photoemission from seven groups on silicon. Between channels, a change in the insulator's conduction edge over the channel's valence edge was 0.68 eV off (root mean square), where 0.5 was allowed and predicting no change gives 0.70. A change of insulator was 0.69 eV off for electrons, against 0.64, and 0.87 for holes, against 0.92. Without silica, both were about twice as far off as predicting no change. Against internal photoemission, the conduction edges of insulators other than silica lay 0.5 eV too low on silicon, on average, and 0.5 eV too high on germanium. Barriers for holes were 0.7 eV too high on average, and Al₂O₃'s and HfO₂'s on silicon 0.9 to 2.3 eV too high. Nine of the alloy channels weren't compared, SiGe among them. The channel's gap, which the barrier for electrons subtracts, is unchecked, as are the density, the permittivity and the bonds.", "properties": {}}, "caveats": ["By our own rule, a cell is partly crystallised if its cations' strongest Bragg peak is over half a perfect crystal's. Glassy ones have 0.15 to 0.4 of it, and some lie between.", "The hybrid's gaps of these glasses can miss those of real films by about 2 eV either way. Silica's is 9.9 eV against a measured 8.9 (Afanas'ev and Stesmans, 2000)."], "quench_ps": 13.8, "partly_crystallised": false, "density_g_cm3": 2.753, "optical_permittivity_zz": 2.337, "gap_ev": {"r2scan": 4.79, "hse06": 5.92, "dielectric_dependent_pbe0": 8.483, "dielectric_dependent_pbe0_with_vibrations": 8.275}, "cations": {"Ba": {"anions_around": 6.0, "median_bond_angstrom": 2.876}, "Si": {"anions_around": 4.029, "median_bond_angstrom": 1.624}}, "largest_force_left_ev_angstrom": 0.05, "structure_from_learned_potential": {"lattice_angstrom": [[11.834, 0.0, 0.0], [0.0, 11.834, 0.0], [0.0, 0.0, 11.834]], "sites_fractional": [["Si", 0.8752, 0.4375, 0.035], ["Si", 0.9307, 0.779, 0.1124], ["Si", 0.1248, 0.9353, 0.7471], ["Ba", 0.5073, 0.425, 0.4129], ["Si", 0.1321, 0.7889, 0.5349], ["O", 0.5414, 0.1699, 0.2495], ["O", 0.9769, 0.9056, 0.0777], ["O", 0.9665, 0.3207, 0.3949], ["Si", 0.324, 0.2886, 0.7615], ["O", 0.6612, 0.9097, 0.826], ["O", 0.0131, 0.4593, 0.0321], ["O", 0.7447, 0.0455, 0.4703], ["Si", 0.7317, 0.4466, 0.842], ["O", 0.4809, 0.9897, 0.3691], ["O", 0.0061, 0.1306, 0.1066], ["O", 0.87, 0.9563, 0.8772], ["O", 0.4221, 0.638, 0.9809], ["O", 0.4338, 0.5967, 0.7016], ["O", 0.5976, 0.1432, 0.6206], ["Ba", 0.1157, 0.24, 0.9743], ["O", 0.0725, 0.8614, 0.4377], ["Si", 0.2929, 0.7191, 0.3611], ["Ba", 0.4535, 0.3429, 0.0347], ["Si", 0.0548, 0.0081, 0.1181], ["O", 0.9165, 0.7476, 0.9696], ["O", 0.3802, 0.0597, 0.6156], ["Si", 0.2472, 0.2509, 0.2614], ["O", 0.1313, 0.4969, 0.2186], ["O", 0.2012, 0.252, 0.7056], ["Si", 0.311, 0.55, 0.7378], ["O", 0.3308, 0.1486, 0.2994], ["Si", 0.1021, 0.5472, 0.5706], ["Si", 0.0922, 0.1849, 0.6563], ["O", 0.4186, 0.7733, 0.3584], ["O", 0.0075, 0.469, 0.6291], ["O", 0.6689, 0.3351, 0.8987], ["O", 0.9339, 0.1038, 0.3686], ["Si", 0.0892, 0.5562, 0.1017], ["O", 0.8622, 0.3029, 0.9945], ["Si", 0.5721, 0.5861, 0.6775], ["O", 0.7236, 0.6291, 0.2754], ["Si", 0.2869, 0.6696, 0.9602], ["O", 0.0357, 0.848, 0.801], ["Si", 0.9155, 0.372, 0.6611], ["Si", 0.7966, 0.1096, 0.3649], ["O", 0.775, 0.0411, 0.6894], ["O", 0.1954, 0.769, 0.2808], ["O", 0.1603, 0.0056, 0.0237], ["O", 0.6404, 0.6988, 0.9066], ["Si", 0.4633, 0.1607, 0.5963], ["Si", 0.4747, 0.9457, 0.0608], ["O", 0.0105, 0.6602, 0.1223], ["O", 0.0611, 0.6785, 0.5738], ["O", 0.7965, 0.5086, 0.9469], ["O", 0.6748, 0.2196, 0.0849], ["O", 0.2725, 0.3683, 0.3383], ["Si", 0.4546, 0.1225, 0.3467], ["O", 0.421, 0.276, 0.6632], ["O", 0.5829, 0.0243, 0.0865], ["O", 0.8358, 0.4101, 0.7629], ["O", 0.2633, 0.8011, 0.9903], ["O", 0.6211, 0.8322, 0.2807], ["O", 0.8285, 0.4611, 0.1595], ["O", 0.2619, 0.6426, 0.8277], ["O", 0.1102, 0.9691, 0.2402], ["O", 0.3718, 0.005, 0.9953], ["O", 0.7805, 0.4554, 0.373], ["O", 0.6063, 0.9207, 0.5868], ["Si", 0.2573, 0.9365, 0.961], ["Si", 0.0299, 0.1982, 0.3959], ["Si", 0.6771, 0.032, 0.5902], ["O", 0.0875, 0.1757, 0.5199], ["O", 0.5044, 0.8427, 0.9791], ["O", 0.8206, 0.7648, 0.7775], ["O", 0.6086, 0.441, 0.2225], ["O", 0.2376, 0.9449, 0.8254], ["O", 0.0811, 0.0622, 0.7182], ["Si", 0.6405, 0.1171, 0.1695], ["Si", 0.5396, 0.713, 0.9962], ["Si", 0.6859, 0.7366, 0.203], ["Si", 0.9136, 0.8266, 0.8621], ["O", 0.429, 0.8965, 0.1795], ["O", 0.6134, 0.718, 0.6973], ["O", 0.1245, 0.2081, 0.3007], ["O", 0.5915, 0.5376, 0.557], ["O", 0.2553, 0.7418, 0.4915], ["O", 0.3056, 0.5831, 0.3391], ["O", 0.9843, 0.2595, 0.7002], ["O", 0.3202, 0.426, 0.793], ["O", 0.2068, 0.5852, 0.0332], ["O", 0.2235, 0.5397, 0.6337], ["Si", 0.7287, 0.4941, 0.25], ["Si", 0.7592, 0.0097, 0.8208], ["Ba", 0.4224, 0.8589, 0.6362], ["Si", 0.8348, 0.344, 0.4241], ["O", 0.8287, 0.3468, 0.56], ["O", 0.1694, 0.8734, 0.6341], ["O", 0.2656, 0.2833, 0.1325], ["O", 0.791, 0.7842, 0.1346], ["O", 0.6317, 0.5113, 0.7789], ["O", 0.9647, 0.7992, 0.2557], ["Si", 0.4921, 0.8721, 0.2982], ["Si", 0.6858, 0.775, 0.7998], ["O", 0.3418, 0.2347, 0.8825], ["O", 0.4693, 0.1997, 0.4587], ["Si", 0.08, 0.8499, 0.3002], ["O", 0.7382, 0.124, 0.8953], ["Si", 0.7423, 0.2385, 0.9665], ["Si", 0.2036, 0.4881, 0.3329], ["O", 0.7429, 0.0679, 0.2444], ["O", 0.7585, 0.2419, 0.3747], ["O", 0.1234, 0.5075, 0.4414], ["O", 0.5853, 0.6883, 0.1205]]}, "structure_after_r2scan": {"lattice_angstrom": [[11.461, -0.02, -0.161], [-0.02, 11.886, -0.128], [-0.161, -0.128, 12.03]], "sites_fractional": [["Si", 0.8726, 0.4213, 0.0406], ["Si", 0.9361, 0.7781, 0.1106], ["Si", 0.1275, 0.9442, 0.7362], ["Ba", 0.5116, 0.4191, 0.4113], ["Si", 0.143, 0.7951, 0.526], ["O", 0.5367, 0.184, 0.2501], ["O", 0.9307, 0.9226, 0.1147], ["O", 0.9586, 0.324, 0.4095], ["Si", 0.3349, 0.2907, 0.7613], ["O", 0.6601, 0.9031, 0.8251], ["O", 0.0152, 0.4366, 0.0408], ["O", 0.7535, 0.0345, 0.4688], ["Si", 0.7327, 0.4407, 0.8435], ["O", 0.4963, 0.9967, 0.3589], ["O", 0.0091, 0.1386, 0.1131], ["O", 0.8744, 0.9605, 0.8836], ["O", 0.4085, 0.6377, 0.9825], ["O", 0.4344, 0.6144, 0.7231], ["O", 0.6075, 0.1337, 0.6165], ["Ba", 0.1164, 0.228, 0.9692], ["O", 0.0873, 0.8632, 0.424], ["Si", 0.3183, 0.7222, 0.3682], ["Ba", 0.4504, 0.3608, 0.04], ["Si", 0.0362, 0.0103, 0.1206], ["O", 0.9824, 0.7805, 0.9772], ["O", 0.3812, 0.059, 0.6134], ["Si", 0.2456, 0.2551, 0.2584], ["O", 0.1289, 0.5109, 0.2239], ["O", 0.2078, 0.2594, 0.7005], ["Si", 0.3111, 0.5522, 0.7427], ["O", 0.3251, 0.1497, 0.3008], ["Si", 0.1056, 0.5538, 0.5663], ["Si", 0.0968, 0.1918, 0.6483], ["O", 0.4487, 0.773, 0.3699], ["O", 0.0064, 0.4818, 0.6262], ["O", 0.6629, 0.3288, 0.8892], ["O", 0.934, 0.1086, 0.3645], ["Si", 0.0749, 0.5499, 0.1041], ["O", 0.8577, 0.29, 0.9908], ["Si", 0.5701, 0.5873, 0.6844], ["O", 0.7296, 0.6221, 0.2638], ["Si", 0.2686, 0.6655, 0.9603], ["O", 0.0315, 0.8575, 0.7781], ["Si", 0.9146, 0.3838, 0.6592], ["Si", 0.7928, 0.1088, 0.3681], ["O", 0.7821, 0.0243, 0.6891], ["O", 0.2318, 0.7821, 0.2811], ["O", 0.1178, 0.9864, 0.006], ["O", 0.6279, 0.6981, 0.9105], ["Si", 0.4689, 0.1577, 0.595], ["Si", 0.4584, 0.942, 0.0713], ["O", 0.9676, 0.6323, 0.1051], ["O", 0.0687, 0.6863, 0.5627], ["O", 0.7926, 0.4974, 0.9564], ["O", 0.6637, 0.2173, 0.0766], ["O", 0.2792, 0.3748, 0.3311], ["Si", 0.4555, 0.1265, 0.3452], ["O", 0.4341, 0.2719, 0.6671], ["O", 0.5662, 0.0271, 0.0936], ["O", 0.8455, 0.4132, 0.7703], ["O", 0.2454, 0.7968, 0.986], ["O", 0.642, 0.8332, 0.2756], ["O", 0.8235, 0.4357, 0.1634], ["O", 0.2423, 0.6322, 0.8307], ["O", 0.1219, 0.9705, 0.2276], ["O", 0.3428, 0.9997, 0.0199], ["O", 0.7611, 0.4483, 0.3694], ["O", 0.6076, 0.9115, 0.576], ["Si", 0.234, 0.9302, 0.9616], ["Si", 0.0292, 0.2055, 0.3968], ["Si", 0.6837, 0.0206, 0.5848], ["O", 0.0964, 0.1774, 0.5144], ["O", 0.4901, 0.846, 0.9806], ["O", 0.8289, 0.7544, 0.8132], ["O", 0.5946, 0.4425, 0.21], ["O", 0.2363, 0.948, 0.827], ["O", 0.0846, 0.0713, 0.7107], ["Si", 0.6311, 0.1242, 0.1687], ["Si", 0.5265, 0.7162, 0.9983], ["Si", 0.6905, 0.7306, 0.1957], ["Si", 0.9314, 0.8363, 0.8679], ["O", 0.4323, 0.8817, 0.1864], ["O", 0.6298, 0.7128, 0.7008], ["O", 0.1184, 0.2248, 0.3008], ["O", 0.5695, 0.5385, 0.5636], ["O", 0.2723, 0.7475, 0.4933], ["O", 0.3173, 0.5862, 0.3448], ["O", 0.984, 0.2673, 0.6824], ["O", 0.3335, 0.4285, 0.7894], ["O", 0.191, 0.586, 0.0363], ["O", 0.2302, 0.5429, 0.6314], ["Si", 0.7222, 0.4868, 0.243], ["Si", 0.7593, 0.004, 0.8186], ["Ba", 0.4302, 0.8634, 0.6598], ["Si", 0.8225, 0.3465, 0.4321], ["O", 0.8137, 0.3693, 0.564], ["O", 0.1761, 0.883, 0.6258], ["O", 0.2639, 0.2815, 0.1315], ["O", 0.7925, 0.766, 0.1168], ["O", 0.6339, 0.509, 0.779], ["O", 0.0074, 0.777, 0.2351], ["Si", 0.51, 0.8721, 0.3009], ["Si", 0.689, 0.7681, 0.8125], ["O", 0.3475, 0.2385, 0.8808], ["O", 0.471, 0.198, 0.4608], ["Si", 0.1087, 0.8526, 0.2899], ["O", 0.7258, 0.1178, 0.8873], ["Si", 0.7315, 0.2315, 0.9599], ["Si", 0.2087, 0.4944, 0.3335], ["O", 0.736, 0.0763, 0.2453], ["O", 0.7473, 0.2366, 0.3939], ["O", 0.1282, 0.5081, 0.4409], ["O", 0.576, 0.6909, 0.1204]]}, "run_times": ["r²SCAN and HSE06 on the channel's crystal in our DFT code (8 atoms): 322 s on 16 vCPUs (Intel Xeon).", "melt, quench and vibrations of the glass with PET-MAD, 6 runs (113 atoms): 2,093 to 2,197 s each on 4 vCPUs (AMD EPYC).", "r²SCAN relaxation of the glass in our DFT code, 6 runs (113 atoms): 228 to 357 s each on 16 vCPUs (AMD EPYC, Intel Xeon).", "levels of the glass in our DFT code, once with HSE06 and twice with dielectric-dependent PBE0, 6 runs (113 atoms): 229 to 503 s each on 16 vCPUs (AMD EPYC, Intel Xeon).", "melt and quench of the insulator on the channel with PET-MAD, 10 runs (254 atoms): 744 to 1,403 s each on 16 vCPUs (AMD EPYC, Intel Xeon).", "r²SCAN relaxation of the stack in our DFT code, 10 runs (254 atoms): 277 to 635 s each on 16 vCPUs (AMD EPYC, Intel Xeon)."]}